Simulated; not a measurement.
{"formula": "PrCu4Al8", "space_group": "I4/mmm", "property": "electric field gradients and quadrupole couplings", "method": {"name": "r²SCAN", "program": "our DFT code", "known_error": "In our tests on 74 crystals, 83 quadrupole couplings of various elements lay typically 10% from the measured ones, and within 25% four times in five, though small ones can be far off."}, "notes": ["The gradients are for atoms at rest. Vzz is the tensor's principal value of largest size. A coupling is the size of eQVzz/h, for the isotope's tabulated quadrupole moment Q (Stone, IAEA, INDC(NDS)-0833, 2021). A site's number counts its element's sites in the structure's order.", "In our tests on five metals of lanthanides with 4f in the core, each relaxed in both codes, our DFT code's and VASP's gradients at atoms other than the lanthanide and Pt differed by up to a quarter, and small ones and their asymmetries by more.", "Any hyperfine field from the 4f moments of Pr is left out.", "The remaining notes are on the crystal's structure and ground state.", "Pr is calculated as trivalent, with its 4f electrons held in the core, so their moment and levels are left out. Its PAW file is pslibrary's, regenerated with an added f projector that was set by agreement with VASP."], "caution": "Some of these results are doubtful; see the notes after them.", "structure": {"cell": {"a": 8.807, "c": 5.136}, "sites": [["Pr", "2a", 0, 0, 0], ["Cu", "8f", 0.25, 0.25, 0.25], ["Al", "8i", 0.3495, 0, 0], ["Al", "8j", 0.2774, 0.5, 0]], "relaxed_in": "r²SCAN", "starting_structure": "a calculated one from the Materials Project"}, "values": {"sites": {"Pr": {"Vzz_1e21_V_per_m2": null}, "Cu": {"Vzz_1e21_V_per_m2": -2.15, "asymmetry": 0.68, "Vzz_axis": "at 81° to its shortest bond (to Al)", "isotope": "63Cu", "quadrupole_coupling_size_MHz": 11.4, "highest_NQR_line_MHz": 6.14}, "Al1": {"Vzz_1e21_V_per_m2": 1.54, "asymmetry": 0.45, "isotope": "27Al", "quadrupole_coupling_size_MHz": 5.45, "highest_NQR_line_MHz": 1.58}, "Al2": {"Vzz_1e21_V_per_m2": 1.48, "asymmetry": 0.06, "isotope": "27Al", "quadrupole_coupling_size_MHz": 5.23, "highest_NQR_line_MHz": 1.57}}}, "ground_state": {"method": "r²SCAN", "program": "our DFT code", "energy_above_hull_meV_per_atom": 1, "magnetic_order_without_4f_moments": "none"}, "notes_on_the_results": {"notes": ["In 10²¹ V/m², Vzz comes out as +1.65 (asymmetry 0.00) at Pr. That isn't given as a value, since the 4f electrons are frozen as a round shell, which leaves out their own gradient.", "By Löwdin's projections, Cu's d orbitals hold 9.70 electrons, and dxy + dx²−y² − (dxz + dyz)/2 − dz² is −0.04, with z along the axis of Vzz. These counts move charge from anions to cations, so they compare only between sites with like neighbours, and to about 0.03 electron. A positive imbalance makes Vzz more positive, but uneven p orbitals, which aren't counted, often outweigh it.", "At Al1 and Al2, a coarser mesh of k-points may change the gradient by up to a quarter, or by 0.04 × 10²¹ V/m² where it is small."]}, "run_times": {"this_property": ["Our DFT code, r²SCAN single point with electric field gradients (13 atoms, 1,215 k-points): 10 s on 16 vCPUs (AMD EPYC).", "Our DFT code, r²SCAN single point with electric field gradients (13 atoms, 500 k-points): 19 s on 4 vCPUs (AMD EPYC).", "Our DFT code, r²SCAN single point (13 atoms, 500 k-points): 24 s on 4 vCPUs (AMD EPYC).", "Together these used 5.5 vCPU-minutes."]}}